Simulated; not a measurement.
{"formula": "CdBeTe2", "space_group": "Cm", "property": "electric field gradients and quadrupole couplings", "method": {"name": "r²SCAN+rVV10", "program": "dft", "known_error": "In our tests on 74 crystals, 83 quadrupole couplings of various elements lay typically 10% from the measured ones, and within 25% four times in five, though small ones can be far off."}, "notes": ["The gradients are for atoms at rest. Vzz is the tensor's principal value of largest size. A coupling is the size of eQVzz/h, for the isotope's tabulated quadrupole moment Q (Stone, IAEA, INDC(NDS)-0833, 2021). A site's number counts its element's sites in the structure's order.", "Spin–orbit coupling is left out, which can move the gradients at and beside Te. In our tests it moved some heavy elements' by next to nothing, and Bi's in Bi₂Se₃ by over half.", "The remaining notes are on the crystal's structure and ground state.", "The gap in r²SCAN+rVV10 is typically 20 to 30% too narrow, by our tests.", "With spin–orbit coupling a gap in r²SCAN+rVV10 is usually too narrow, so it needn't be nearer the real one than the gap without."], "structure": {"cell": {"a": 14.109, "b": 4.234, "c": 7.558, "beta": 98.94}, "sites": [["Cd", "2a", 0, 0, 0], ["Cd", "2a", 0.2404, 0, 0.7276], ["Be", "2a", 0.4896, 0, 0.4739], ["Be", "2a", 0.7484, 0, 0.2456], ["Te", "2a", 0.2011, 0, 0.0803], ["Te", "2a", 0.4409, 0, 0.7684], ["Te", "2a", 0.665, 0, 0.5077], ["Te", "2a", 0.9244, 0, 0.3226]], "relaxed_in": "r²SCAN+rVV10", "starting_structure": "a calculated one from the Alexandria database"}, "values": {"sites": {"Cd1": {"Vzz_1e21_V_per_m2": -3.06, "asymmetry": 0.68}, "Cd2": {"Vzz_1e21_V_per_m2": -3.95, "asymmetry": 0.06}, "Be1": {"Vzz_1e21_V_per_m2": -0.057, "asymmetry": 0.47, "Vzz_axis": "at 33° to its shortest bond (to Te)", "isotope": "9Be", "quadrupole_coupling_size_MHz": 0.073, "highest_NQR_line_MHz": 0.038}, "Be2": {"Vzz_1e21_V_per_m2": -0.086, "asymmetry": 0.77, "Vzz_axis": "at 37° to its shortest bond (to Te)", "isotope": "9Be", "quadrupole_coupling_size_MHz": 0.111, "highest_NQR_line_MHz": 0.061}, "Te1": {"Vzz_1e21_V_per_m2": -4.04, "asymmetry": 0.34}, "Te2": {"Vzz_1e21_V_per_m2": -7.83, "asymmetry": 0.76}, "Te3": {"Vzz_1e21_V_per_m2": -7.16, "asymmetry": 0.52}, "Te4": {"Vzz_1e21_V_per_m2": -4.15, "asymmetry": 0.1}}}, "ground_state": {"method": "r²SCAN+rVV10", "program": "dft", "energy_above_hull_meV_per_atom": 38, "magnetic_order": "none"}, "notes_on_the_results": {"notes": ["The remaining notes are on the crystal's structure and ground state.", "Another structure of this formula, one built by analogy in space group I-42d, lies 20 meV per atom below the crystal."]}, "run_times": {"this_property": ["r²SCAN+rVV10 single point with electric field gradients (8 atoms, 200 k-points): 32 s on 4 vCPUs (AMD EPYC)."]}}